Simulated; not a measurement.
{"formula": "TlInF4", "space_group": "C2/c", "property": "electric field gradients and quadrupole couplings", "method": {"name": "r²SCAN", "program": "dft", "known_error": "In our tests on 74 crystals, 83 quadrupole couplings of various elements lay typically 10% from the measured ones, and within 25% four times in five, though small ones can be far off."}, "notes": ["The gradients are for atoms at rest. Vzz is the tensor's principal value of largest size. A coupling is the size of eQVzz/h, for the isotope's tabulated quadrupole moment Q (Stone, IAEA, INDC(NDS)-0833, 2021). A site's number counts its element's sites in the structure's order.", "Spin–orbit coupling is left out, which can move the gradients at and beside Tl and In. In our tests it moved some heavy elements' by next to nothing, and Bi's in Bi₂Se₃ by over half.", "We haven't compared a gradient at Tl with measurement, so the known error doesn't cover it.", "The remaining notes are on the crystal's structure and ground state.", "Without spin–orbit coupling, the gap in r²SCAN of a halide of Tl or Pb is typically about 10% too narrow."], "caution": "The crystal's structure or ground state is in some doubt; see the notes after the results.", "values": {"sites": {"Tl": {"Vzz_1e21_V_per_m2": -7.57, "asymmetry": 0.66}, "In": {"Vzz_1e21_V_per_m2": -10.0, "asymmetry": 0.06, "Vzz_axis": "towards a neighbouring F", "isotope": "115In", "quadrupole_coupling_size_MHz": 187, "highest_NQR_line_MHz": 31.2}, "F1": {"Vzz_1e21_V_per_m2": 9.45, "asymmetry": 0.25}, "F2": {"Vzz_1e21_V_per_m2": 9.98, "asymmetry": 0.32}}}, "structure": {"cell": {"a": 13.616, "b": 5.344, "c": 5.804, "beta": 107.44}, "sites": [["Tl", "4e", 0, 0.2282, 0.25], ["In", "4c", 0.25, 0.25, 0], ["F", "8f", 0.1054, 0.3861, 0.9438], ["F", "8f", 0.2027, 0.0627, 0.6641]], "relaxed_in": "r²SCAN", "starting_structure": "a calculated one from the Open Quantum Materials Database"}, "ground_state": {"method": "r²SCAN", "program": "dft", "energy_above_hull_meV_per_atom": 0, "magnetic_order": "none"}, "notes_on_the_results": {"notes": ["Among the atoms of In, Vzz lies along 2 different directions.", "By Löwdin's projections, In's p orbital along the axis of Vzz holds 0.34 electrons, and the two across it 0.32 each on average. These counts move charge from anions to cations, so they compare only between sites with like neighbours, and to about 0.03 electron. In our tests an imbalance of under 0.2 electron followed the gradient poorly.", "The remaining notes are on the crystal's structure and ground state.", "Learned potentials relaxed some other structures of this formula and put them higher, and DFT didn't calculate them, so one may still be lower."]}, "run_times": {"this_property": ["r²SCAN single point with electric field gradients (12 atoms, 200 k-points): 9 s on 4 vCPUs (AMD EPYC).", "r²SCAN single point (12 atoms, 200 k-points): 43 s on 4 vCPUs (Intel Xeon).", "Together these used 3.5 vCPU-minutes."]}}